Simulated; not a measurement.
{"formula": "MgRh14Ir", "space_group": "P4/mmm", "property": "plasma frequency and Fermi velocity", "method": {"name": "r²SCAN", "program": "The DFT code and BoltzTraP2 26.3.1", "known_error": "In our tests on 28 metals, its plasma frequencies missed the measured ones by 13% in the median and were mostly too high, most of all in the magnets Fe and FeSn, at 1.7 and 2.6 times the measured."}, "notes": ["BoltzTraP2 interpolated the bands from 11034 irreducible k-points. The sums over the Fermi surface are at 300 K, without spin–orbit coupling. The plasma frequency is Drude's, unscreened. All electrons are taken to have one mean free path λ, which isn't calculated. Correlations that make electrons heavier are left out."], "values": {"plasma_frequency_eV": 5.93, "rms_fermi_velocity_1e5_m_per_s": 4.12, "resistivity_times_mean_free_path_1e-16_ohm_m2": 6.47, "lowest_plasma_frequency_eV": 5.5, "highest_plasma_frequency_eV": 6.13, "resistivity_times_mean_free_path_along_best_axis_1e-16_ohm_m2": 6.21, "resistivity_times_mean_free_path_along_worst_axis_1e-16_ohm_m2": 7.05}, "structure": {"cell": {"a": 5.383, "c": 7.642}, "sites": [["Mg", "1a", 0, 0, 0], ["Rh", "1b", 0, 0, 0.5], ["Rh", "1d", 0.5, 0.5, 0.5], ["Rh", "2e", 0, 0.5, 0.5], ["Rh", "2f", 0, 0.5, 0], ["Rh", "8r", 0.2522, 0.2522, 0.2526], ["Ir", "1c", 0.5, 0.5, 0]], "relaxed_in": "r²SCAN", "starting_structure": "a calculated one from the Alexandria database"}, "ground_state": {"method": "r²SCAN", "program": "dft", "energy_above_hull_meV_per_atom": 17, "magnetic_order": "none"}, "notes_on_the_results": {"notes": ["The plasma frequency is 6.13 eV in the ab plane and 5.50 along c, with a root mean square of 5.93. On their own k-mesh, these sums have 1.10 states per eV and atom at the Fermi level.", "The resistivity times λ is 6.21 × 10⁻¹⁶ Ω m² in the ab plane and 7.05 along c, with a harmonic mean of 6.47."]}, "run_times": {"this_property": ["r²SCAN single point with band energies, 39 runs (16 atoms, 192 k-points): from 9 s (bands at 100 k-points) to 57 s (bands at 581 k-points) on 16 vCPUs, summing to 20 min.", "BoltzTraP2, band interpolation and Boltzmann transport, 5 runs (16 atoms): from 4 s (18 bands, 48 irreducible k-points) to 20 s (21 bands, 1,521 irreducible k-points) on 4 vCPUs (AMD EPYC), summing to 39 s.", "BoltzTraP2, band interpolation and Boltzmann transport, 2 runs (16 atoms): 92 s (22 bands, 4,059 irreducible k-points) and 11 min (21 bands, 11,034 irreducible k-points) on 32 vCPUs (Intel Xeon).", "Together these used 12 vCPU-hours."]}}